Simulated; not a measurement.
{"film": "Ru", "face": "Ru(0001)", "precursor": "Ru(EtCp)2", "co_reactants": ["HCOOH"], "abbreviations": {"EtCpH": "1-ethylcyclopentadiene, C7H10", "EtCp": "ethylcyclopentadienyl, C7H9"}, "about": "A calculated cycle of thermal atomic layer deposition (ALD), in growth on one face of the film itself, so it says nothing of nucleation on another material. Its values are calculated, and use a measurement only where they say so. The precursor and the process may never have been tried, and volatility wasn't calculated. * marks an adsorbed species, (g) a gas and (s) a solid. Formulas show which atoms are joined, and no multiple bonds.", "caveat": "In rev-vdW-DF2's tests of this slab with Cl, CO and an adatom, a finer k-mesh than the energies' moved an energy of adsorption by up to 0.01 eV (0.5%), a wider cell (where the site was the same) by 0.01 eV (0.6%), and more held layers by 0.07 eV (3.3%), where the percentages are of those energies' mean size.", "series": ["Thermal ALD on Ru(0001) with HCOOH, in which the metal's precursor changes", "Thermal ALD on Ru(0001) from Ru(EtCp)2, in which the co-reactant changes", "Thermal ALD from Ru(EtCp)2 and HCOOH, in which the film or its face changes"], "conditions": "Ru(EtCp)2 at 10 Pa for 2 s, then HCOOH at 100 Pa for 10 s, each followed by 5 s in vacuum.", "method": {"slab": "The slab was cut from the crystal at rev-vdW-DF2's lattice (a = 2.711, c = 4.276 Å), and is 6.4 Å thick, with its lowest 50% of atoms held.", "dft": "Plane-wave PAW DFT in our DFT code. Each adsorbed fragment and each step was calculated alone on a slab about 11 to 14 Å wide. Learned potentials proposed poses and paths, and rev-vdW-DF2 gave the structures and the adsorbates' harmonic vibrations. r²SCAN+rVV10, optB88-vdW and RPBE are single points on those. optB88-vdW is close kin to rev-vdW-DF2, so their agreement shows little. RPBE has no dispersion, and can leave a molecule unbound on those structures, which acts as a false barrier to its landing, so its kinetics means little for bulky precursors.", "network": "The steps were listed by rule: the loss of each ligand, the scissions of small fragments, chosen transfers of H and of ligands, and the ways to volatile products. A step outside that list may be faster. A metal complex or silane that any of our cycles doses is taken only in the pose in which it lands, even where a step makes it on the face. Some have a form that is lower by 0.2 to about 2 eV, so such a step can be far too slow. A larger ligand breaks down only by the one or two routes that a rough search with the learned potential PET-MAD found easiest, and takes H in one order. That choice matters: for one Ru precursor, adding other cycles' carbon fragments cut the growth 7 to 600 times, and the precursor's own deposition thousands of times.", "rates": "Harmonic transition-state theory, on the adsorbates' own modes less a saddle's lowest, with those under 50 cm⁻¹ raised to that, and ideal gases with their full entropy. There's no tunnelling, and equivalent paths count once. Diffusion and a molecule's landing in its adsorbed state are assumed to have no barrier. An atom joins or leaves a solid, with no barrier, as a bare adatom. On a flat face a lone one usually lies well above the solid, so the last ligand may leave more easily at a real step or island. A metal atom can also do so with one of the face's O, as at a kink, and in a further run with one halogen. Either can give etching, which may or may not be real. Where DFT's layers of a compound film's own elements, or of Al or Zn, gather into islands, atoms also pass straight between those and the solids, which can speed etching as well as growth, though a step's values are a lone adatom's. Other atoms first have to leave theirs.", "simulation": "Our own mean-field rate equations, with 15 sites a nm² and nothing fitted to measurements, ran from the clean face for up to 100 cycles. Residues can go on building up for thousands, so even a growth that isn't marked as still changing may later fall, or stop. By-products never return, one with a metal, Si or B but no C or H leaves no faster than its vapour pressure in that functional allows (where it isn't also a reactant, and the calculated solids and 100 Pa of O2 can make it up; RPBE's is often many powers of ten above the others', and can give false etching), and the face keeps its structure. In a cycle, residues stay on top and block the face, and a solid that their chemical potentials favour is only noted. The precursor was also run by itself, on the steps that all its cycles on this face share, and once more with its metal's carbides, nitrides, oxides and phosphides free to grow and one atomic layer of the film within reach. Any carbon of its own can also become graphite, with no barrier, in a third such run, and in no other. In those three its own O, and its N except on a nitride, are crowded as its other fragments are. No other solid has a surface of its own, so the model can miss the growth of an oxide that ends a real window. The cycles ended sooner only where they repeated exactly, or were very slow to integrate. Any others are marked as still changing if their deposit varied by over 5% plus 0.005 atoms a nm² in the last 30, unless they swing. A swing's mean can depend on the time steps. Bare foreign adatoms that are under 1e-20 a site name no solid, unless the face also holds islands of them, or bare carbon chains.", "crowding": "A fragment's binding weakens as in DFT's layers of it, or of one with the same two or more atoms other than H, and steeply beyond the densest, which a small cell can make too sharp for a large ligand. Any other, and NH3, is raised by the layer's spreading pressure times its van der Waals footprint, and if it's volatile by at most its binding. Any attraction in DFT's layers is left out, unless single atoms gather into islands. A gas with a calculated vapour pressure counts as volatile above 1e-4 Pa, a sharp switch that can itself start or stop the growth. Only this cycle's own layers lend their curves, so another cycle on this face may crowd the same fragment differently. A molecule that may lie on top of the layer takes almost no room, so one that evaporates slowly can pile up past a layer. A metal complex's saddle is raised as its reactants are, and any other by the mean of its two sides. There are no hydrogen bonds between unlike species, so NH3 and H2O are hindered too much. In 5678 of our rev-vdW-DF2 calculations of a fragment or a saddle in a layer of another, made after this rule was chosen, the mean rise was 0.52 eV, and 0.80 eV by this rule, whose mean error was 0.50 eV (77% of the rises' mean size). 40% of those layers were of O, CO, Cl or F, and 75% on pure metals. A full layer can jam, since a step's products need their whole size in it, which can give a false lack of growth. Growth can be very sensitive to those sizes: making one residue 7% smaller cut one cycle's a hundredfold, and giving fragments that differ only in H their own sizes, in place of one, moved some onsets by over 200 K, in several functionals alike. The model also assumes that H crowds only H, that bare metal atoms crowd only each other, that a co-reactant's own O, N, halogen, Si, B, Al or Zn species crowd only each other (but for O beside a halide or oxide precursor), and that all the rest crowd each other. In DFT's layers those groups do crowd each other. The assumption stands in for a real layer's defects and for reactions on top of it, so the groups' amounts can add up to more than a real face holds. One further run has a single group. Where a layer was calculated in two cells, and its lone fragment binds more strongly in the wider one than in the narrower, that gain is left out, as is any smaller repulsion."}, "checks_against_measurements": ["This model missed our pass mark against published processes (70% of each outcome right, and temperatures within 50 K, better than guessing their median and 75% in order). So did an earlier version, whose cases guided its changes. It ran at its own doses, on flat faces, and is fitted to no case, but wasn't built blind to any. Growth counted, self-limited or not, at any temperature that the paper tried, unless one foreign solid stayed favoured. The figures are rev-vdW-DF2's. Its new cases are too few for a pass. Of 6 processes that grew the metal, it grew it in 3, but all of those are just old cases with one more dose. In 6 that grew an oxide or a nitride, it grew no metal, but nothing else either. For 7 precursors, its temperatures of decomposition were a mean 219 K from the published ones (42% of the absolute temperature; +162 K with its sign), or 120 K (23%; +40 K) if their carbon can become graphite, against 85 K for guessing their median. Many of the published ones are only upper bounds, and one is disputed. On the old cases, which are no test of the changes, it grew the metal in 19 of the 24 that did (RPBE in 4, and rev-vdW-DF2 in 2 if every adsorbate crowds every other), and wrongly in 3 of the 11 that didn't. It was off by 78 K (16%; +58 K) in 18 lowest reported temperatures of growth, against 47 K for guessing, and by 267 K (50%; +255 K) in 8 of decomposition, or 126 K (24%; +37 K) with graphite, against 86 K. Temperatures outside 50 to 650 °C count as those ends, and without graphite 9 of the 15 precursors didn't decompose below 650 °C. Most of the processes that grew the metal burn the ligands of Ru, Rh or Ir, and none confirms the model's growth from a chloride, or of a silicide or an aluminide.", "Against the tabulated enthalpies of 26 whole reactions of 12 precursors (halides, carbonyls and RuO₄), for each molecule of precursor, the mean absolute error was 1.57 eV (47% of the mean size) in rev-vdW-DF2, 1.59 (47%) in r²SCAN+rVV10, 1.94 (57%) in optB88-vdW and 1.76 (52%) in RPBE. Every one was too far uphill in every method, so the methods' spread doesn't show this error. VASP repeated three of them in all but RPBE, and was a further 0.05 to 0.36 eV uphill (2% to 13% of the error). In rev-vdW-DF2, 93 differences between them of over 0.3 eV (5.1 on average) were 15% off, and 95% had the right sign. So rev-vdW-DF2 missed our pass mark (0.5 eV and 15%). For 3 that burn two precursors' ligands, the mean absolute error was 5.53 eV (8.9% of the mean size) in rev-vdW-DF2, 4.46 (7.1%) in r²SCAN+rVV10, 5.67 (9.1%) in optB88-vdW and 4.88 (7.8%) in RPBE. So rev-vdW-DF2 missed our pass mark (the same).", "Against 15 barriers of small molecules on Ru, Rh, Ir and NiAl, derived from measurements (three are those of functionals that match molecular beams, one of them RPBE), the mean absolute error was 0.41 eV (46% of the mean size) in rev-vdW-DF2, 0.50 (55%) in r²SCAN+rVV10, 0.35 (39%) in optB88-vdW and 0.16 (18%) in RPBE. On average rev-vdW-DF2 put the 7 from the gas 0.56 eV (77%) too low, the 5 splittings on the surface 0.29 eV (31%) too low and the 3 recombinations 0.28 eV (22%) too high. In rev-vdW-DF2, 29 differences between them of over 0.2 eV (0.87 on average) were 58% off, and 86% had the right sign. So rev-vdW-DF2 missed our pass mark (0.2 eV and 25%, with differences under 50% off and 85% right in sign). RPBE met it. Trends between faces are barely tested. No measured case had a halogen, a precursor or a large ligand, or was on Mo or a silicide.", "Against 9 binding energies of H, O and small molecules on Ru, Rh and Ir, derived from measurements, the mean absolute error was 0.33 eV (29% of the mean size) in rev-vdW-DF2, 0.49 (43%) in r²SCAN+rVV10, 0.33 (29%) in optB88-vdW and 0.29 (25%) in RPBE. In rev-vdW-DF2, all of them were too strong. RPBE's error is mostly that of NH₃ and two alkanes, which it binds too weakly or not at all. In rev-vdW-DF2, 7 differences between them of over 0.2 eV (0.61 on average) were 25% off, and 100% had the right sign. So rev-vdW-DF2 missed our pass mark (0.2 eV and 25%, with differences under 50% off and 85% right in sign). Trends between faces are barely tested. No measured case had a halogen, a precursor or a large ligand, or was on Mo or a compound."], "this_network": {"fragments": 70, "steps": {"with a saddle": 98, "with no saddle on their lowest proposed path": 2, "with an estimated top": 1}, "layers": 12}, "how_steps_are_given": "Each functional's list is the reaction energy and the barrier (electronic, in eV), and log10 of the rate constant per second at 200, 300 and 400 °C. All are for the bare face, and count from reactants that lie apart, so crowding changes them. A rate is the constant times each reactant's coverage, and a landing's is for one site at its dose's pressure. The bonds and the prefactor are rev-vdW-DF2's, and the prefactor goes with the electronic barrier at 300 °C. The lists of fastest steps rank only scissions, chosen transfers and desorption, and not additions or most other reverse steps, which may be faster.", "cycle": {"simulation": "rev-vdW-DF2's at 400 °C", "outcome": "self-limited growth", "its last cycle's balance for each Ru atom, to two figures, without traces but with side reactions, which an endless supply of gas can make huge": "Ru(EtCp)2(g) + 3.5e+06 HCOOH(g) → Ru(s) + 3.3e+06 CO2(g) + 150000 CO(g) + 3.3e+06 H2(g) + 150000 H2O(g)", "route": "One closed route along that cycle's net flows, for one unit of Ru. Others run beside it, so its net reaction needn't be the balance.", "net": {"reaction": "Ru(EtCp)2(g) + 14 HCOOH(g) → Ru(s) + 28 CO(g) + 23 H2(g)", "electronic energy, and free energy at 200, 300 and 400 °C with each gas at 1 bar, in eV": {"rev-vdW-DF2": [35.38, 5.43, 0.44, -4.58], "r²SCAN+rVV10": [38.58, 8.63, 3.64, -1.38], "optB88-vdW": [32.89, 2.95, -2.04, -7.06], "RPBE": [30.22, 0.27, -4.72, -9.74]}, "agreement": "The functionals disagree on the sign at 300 °C, where they differ by up to 8.36 eV, or 308% of its mean size.", "by_other_methods": {"about": "Enthalpy at 298 K, partly from measurement. The gases and the solid's free atoms are in each method, in Gaussians, with rev-vdW-DF2's vibrations. The atoms condense by their elements' measured enthalpies of sublimation (CRC Handbook, 2000), and a compound forms from its elements in rev-vdW-DF2. It has no spin–orbit coupling, whose lowering of a heavy atom would put deposition further downhill. No rate or simulation uses it. Against the tabulated enthalpies of 12 reductions of gaseous halides and oxides by H₂, the mean absolute error was 0.46 eV (20% of the mean size) in ωB97M-V, 0.55 (23%) in ωB97M(2) and 0.35 (15%) in CCSD(T). So ωB97M-V missed our pass mark (0.5 eV and 15%). On the 26 reactions by which the slabs' methods were checked, the mean absolute error was 0.72 eV (21% of the mean size) in ωB97M-V, 0.85 (25%) in ωB97M(2) and 0.32 (9.4%) in CCSD(T). On the 3 that burn ligands, the mean absolute error was 1.68 eV (2.7% of the mean size) in ωB97M-V, 1.68 (2.7%) in ωB97M(2) and 0.32 (2.1%) in CCSD(T) (on the 1 that gave a value). No scored case had Rh or Ir.", "enthalpy_at_25_°C_eV": {"CCSD(T)": 21.12, "ωB97M-V": 22.96, "ωB97M(2)": 22.64}}}, "doses": [{"dose": "Ru(EtCp)2", "sum": "Ru(EtCp)2(g) → Ru(s) + 2 CCHCHC* + 2 CCHC* + 6 H2(g)", "steps": [{"step": "Ru(EtCp)2(g) → Ru(EtCp)2*", "rev-vdW-DF2": [-1.45, 0.0, 3.7, 3.6, 3.6], "r²SCAN+rVV10": [-1.83, 0.0, 3.7, 3.6, 3.6], "optB88-vdW": [-1.45, 0.0, 3.7, 3.6, 3.6], "RPBE": [0.58, 0.58, -7.1, -5.9, -5.1]}, {"step": "Ru(EtCp)2* → Ru(cyclo[C(CHCH3)CHCHCHCH])(EtCp)* + H*", "rev-vdW-DF2": [-2.03, 0.39, 10.0, 10.5, 10.9], "r²SCAN+rVV10": [-2.22, 0.37, 10.3, 10.8, 11.1], "optB88-vdW": [-1.85, 0.52, 8.6, 9.4, 10.0], "RPBE": [-0.9, 0.7, 6.8, 7.9, 8.7], "bonds_at_the_saddle": "C–H 1.45 Å", "log10_prefactor": 14.0}, {"step": "Ru(cyclo[C(CHCH3)CHCHCHCH])(EtCp)* → Ru(EtCp)* + cyclo[C(CHCH3)CHCHCHCH]*", "rev-vdW-DF2": [-0.86, 0.1, 12.1, 12.3, 12.5], "r²SCAN+rVV10": [-0.89, 0.13, 11.8, 12.1, 12.3], "optB88-vdW": [-0.93, 0.07, 12.5, 12.7, 12.8], "RPBE": [-1.11, 0.18, 11.3, 11.6, 11.9], "bonds_at_the_saddle": "Ru–C 2.59 Å", "log10_prefactor": 13.2}, {"step": "Ru(EtCp)* → Ru(cyclo[C(CHCH3)CHCHCHCH])* + H*", "rev-vdW-DF2": [-0.16, 0.72, 6.3, 7.3, 8.1], "r²SCAN+rVV10": [-0.23, 0.71, 6.4, 7.4, 8.2], "optB88-vdW": [0.09, 0.83, 5.1, 6.3, 7.2], "RPBE": [0.87, 1.09, 2.3, 4.0, 5.3], "bonds_at_the_saddle": "C–H 1.62 Å", "log10_prefactor": 13.6}, {"step": "Ru(cyclo[C(CHCH3)CHCHCHCH])* → Ru* + cyclo[C(CHCH3)CHCHCHCH]*", "rev-vdW-DF2": [-0.47, 0.45, 7.8, 8.7, 9.4], "r²SCAN+rVV10": [-0.49, 0.44, 8.0, 8.9, 9.5], "optB88-vdW": [-0.51, 0.43, 8.1, 8.9, 9.6], "RPBE": [-0.56, 0.45, 7.9, 8.8, 9.4], "bonds_at_the_saddle": "Ru–C 2.54 Å", "log10_prefactor": 12.7}, {"step": "cyclo[C(CHCH3)CHCHCHCH]* → cyclo[C(CHCH2)CHCHCHCH]* + H*", "times": "2", "rev-vdW-DF2": [-0.41, 0.56, 8.0, 8.8, 9.4], "r²SCAN+rVV10": [-0.52, 0.54, 8.2, 9.0, 9.6], "optB88-vdW": [-0.26, 0.66, 6.9, 7.9, 8.7], "RPBE": [-0.18, 0.69, 6.5, 7.6, 8.4], "bonds_at_the_saddle": "C–H 1.38 Å", "log10_prefactor": 13.7}, {"step": "cyclo[C(CHCH2)CHCHCHCH]* → cyclo[C(CHCH)CHCHCHCH]* + H*", "times": "2", "rev-vdW-DF2": [-0.18, 0.42, 9.8, 10.3, 10.7], "r²SCAN+rVV10": [-0.22, 0.42, 9.8, 10.4, 10.8], "optB88-vdW": [-0.1, 0.49, 9.0, 9.7, 10.2], "RPBE": [-0.09, 0.5, 8.9, 9.6, 10.1], "bonds_at_the_saddle": "C–H 1.59 Å", "log10_prefactor": 14.0}, {"step": "cyclo[C(CHCH)CHCHCHCH]* → cyclo[C(CHC)CHCHCHCH]* + H*", "times": "2", "rev-vdW-DF2": [-0.24, 0.36, 10.5, 11.0, 11.4], "r²SCAN+rVV10": [-0.29, 0.35, 10.5, 11.0, 11.4], "optB88-vdW": [-0.18, 0.4, 10.0, 10.6, 11.0], "RPBE": [-0.21, 0.38, 10.2, 10.8, 11.2], "bonds_at_the_saddle": "C–H 1.61 Å", "log10_prefactor": 14.1}, {"step": "cyclo[C(CHC)CHCHCHCH]* → CHCHCHC(CH)CHC*", "times": "2", "rev-vdW-DF2": [0.29, 0.95, 3.1, 4.8, 6.0], "r²SCAN+rVV10": [0.22, 1.0, 2.5, 4.3, 5.5], "optB88-vdW": [0.44, 1.01, 2.5, 4.2, 5.5], "RPBE": [0.43, 1.0, 2.5, 4.3, 5.5], "bonds_at_the_saddle": "C–C 1.99 Å", "log10_prefactor": 13.1}, {"step": "CHCHCHC(CH)CHC* → CCHCHC(CH)CHC* + H*", "times": "2", "rev-vdW-DF2": [-0.34, 0.25, 11.5, 11.8, 12.1], "r²SCAN+rVV10": [-0.38, 0.25, 11.5, 11.8, 12.1], "optB88-vdW": [-0.31, 0.27, 11.2, 11.6, 11.9], "RPBE": [-0.33, 0.25, 11.4, 11.8, 12.0], "bonds_at_the_saddle": "C–H 1.60 Å", "log10_prefactor": 14.0}, {"step": "CCHCHC(CH)CHC* → CCHCHC(C)CHC* + H*", "times": "2", "rev-vdW-DF2": [-0.23, 0.34, 10.6, 11.2, 11.6], "r²SCAN+rVV10": [-0.27, 0.39, 10.1, 10.7, 11.2], "optB88-vdW": [-0.18, 0.29, 11.2, 11.6, 12.0], "RPBE": [-0.19, 0.18, 12.4, 12.6, 12.8], "bonds_at_the_saddle": "C–H 1.61 Å", "log10_prefactor": 14.2}, {"step": "CCHCHC(C)CHC* → CCHCHCCHC* + C*", "times": "2", "rev-vdW-DF2": [-0.17, 0.99, 3.0, 4.8, 6.1], "r²SCAN+rVV10": [-0.28, 1.05, 2.4, 4.3, 5.7], "optB88-vdW": [-0.17, 0.9, 4.0, 5.6, 6.8], "RPBE": [-0.19, 0.83, 4.7, 6.3, 7.3], "bonds_at_the_saddle": "C–C 2.16 Å", "log10_prefactor": 13.5}, {"step": "CCHCHCCHC* → CCHCHC* + CHC*", "times": "2", "rev-vdW-DF2": [-0.03, 1.11, 2.3, 4.3, 5.7], "r²SCAN+rVV10": [-0.11, 1.12, 2.2, 4.2, 5.6], "optB88-vdW": [0.01, 1.16, 1.7, 3.8, 5.3], "RPBE": [-0.05, 1.13, 2.1, 4.1, 5.6], "bonds_at_the_saddle": "C–C 1.89 Å", "log10_prefactor": 14.0}, {"step": "CHC* + C* → CCHC*", "times": "2", "rev-vdW-DF2": [0.33, 1.23, 0.0, 2.3, 3.9], "r²SCAN+rVV10": [0.47, 1.34, -1.1, 1.4, 3.1], "optB88-vdW": [0.3, 1.25, -0.1, 2.2, 3.8], "RPBE": [0.27, 1.23, 0.1, 2.3, 3.9], "bonds_at_the_saddle": "C–C 1.90 Å", "log10_prefactor": 13.1}, {"step": "2 H* → H2*, with no saddle by assumption", "times": "6", "note": "Many starts of H2* fell apart as they relaxed on the learned potential PET-MAD, so the simulation lets it split and rejoin with no saddle, beside any path that has one. DFT didn't test that.", "reaction_energy_eV": {"rev-vdW-DF2": 0.71, "r²SCAN+rVV10": 0.77, "optB88-vdW": 0.67, "RPBE": 0.66}}, {"step": "H2* → H2(g)", "times": "6", "rev-vdW-DF2": [0.52, 0.52, 9.1, 9.9, 10.5], "r²SCAN+rVV10": [0.69, 0.69, 7.3, 8.5, 9.3], "optB88-vdW": [0.44, 0.44, 9.9, 10.6, 11.1], "RPBE": [0.28, 0.28, 11.6, 12.0, 12.3], "log10_prefactor": 14.5}, {"step": "Ru* → Ru(s)", "reaction_energy_eV": {"rev-vdW-DF2": -1.34, "r²SCAN+rVV10": -1.37, "optB88-vdW": -1.26, "RPBE": -1.24}}]}, {"dose": "HCOOH", "sum": "2 CCHCHC* + 14 HCOOH(g) + 2 CCHC* → 28 CO(g) + 17 H2(g)", "steps": [{"step": "CCHCHC* → CHCHC* + C*", "times": "2", "rev-vdW-DF2": [0.28, 1.3, -0.4, 1.9, 3.6], "r²SCAN+rVV10": [0.14, 1.3, -0.4, 2.0, 3.6], "optB88-vdW": [0.3, 1.33, -0.7, 1.7, 3.4], "RPBE": [0.34, 1.35, -1.0, 1.5, 3.2], "bonds_at_the_saddle": "C–C 2.00 Å", "log10_prefactor": 13.4}, {"step": "HCOOH(g) → HCOOH*", "times": "14", "rev-vdW-DF2": [-0.84, 0.0, 5.1, 5.0, 5.0], "r²SCAN+rVV10": [-1.02, 0.0, 5.1, 5.0, 5.0], "optB88-vdW": [-0.86, 0.0, 5.1, 5.0, 5.0], "RPBE": [-0.19, 0.0, 3.1, 2.9, 2.8]}, {"step": "CHCHC* → CCHC* + H*", "times": "2", "rev-vdW-DF2": [0.09, 0.65, 7.6, 8.6, 9.3], "r²SCAN+rVV10": [0.06, 0.66, 7.5, 8.5, 9.2], "optB88-vdW": [0.17, 0.73, 6.7, 7.9, 8.7], "RPBE": [0.14, 0.7, 7.0, 8.1, 8.9], "bonds_at_the_saddle": "C–H 1.67 Å", "log10_prefactor": 14.3}, {"step": "HCOOH* → COOH* + H*", "times": "14", "rev-vdW-DF2": [-0.73, 0.22, 10.9, 11.1, 11.2], "r²SCAN+rVV10": [-0.86, 0.06, 12.6, 12.6, 12.5], "optB88-vdW": [-0.64, 0.34, 9.6, 10.1, 10.4], "RPBE": [-0.55, 0.55, 7.4, 8.3, 8.8], "bonds_at_the_saddle": "C–H 1.35 Å", "log10_prefactor": 13.1}, {"step": "CCHC* → CHC* + C*", "times": "4", "rev-vdW-DF2": [-0.33, 0.91, 4.3, 5.9, 7.1], "r²SCAN+rVV10": [-0.47, 0.86, 4.7, 6.3, 7.4], "optB88-vdW": [-0.3, 0.95, 3.9, 5.6, 6.8], "RPBE": [-0.27, 0.96, 3.7, 5.5, 6.7], "bonds_at_the_saddle": "C–C 1.90 Å", "log10_prefactor": 13.9}, {"step": "COOH* → CO* + OH*", "times": "14", "rev-vdW-DF2": [-0.81, 0.45, 9.2, 10.0, 10.6], "r²SCAN+rVV10": [-0.89, 0.49, 8.8, 9.7, 10.3], "optB88-vdW": [-0.85, 0.4, 9.7, 10.4, 10.9], "RPBE": [-0.79, 0.43, 9.4, 10.2, 10.7], "bonds_at_the_saddle": "C–O 1.69 Å", "log10_prefactor": 14.0}, {"step": "CO* → CO(g)", "times": "28", "rev-vdW-DF2": [2.03, 2.03, -5.3, -1.7, 0.8], "r²SCAN+rVV10": [2.22, 2.22, -7.3, -3.4, -0.6], "optB88-vdW": [1.99, 1.99, -4.8, -1.3, 1.1], "RPBE": [1.65, 1.65, -1.2, 1.7, 3.7], "log10_prefactor": 16.2}, {"step": "OH* + C* → COH*", "times": "14", "rev-vdW-DF2": [0.27, 1.41, -2.0, 0.6, 2.5], "r²SCAN+rVV10": [0.45, 1.58, -3.8, -0.8, 1.2], "optB88-vdW": [0.27, 1.4, -1.9, 0.7, 2.5], "RPBE": [0.01, 1.25, -0.2, 2.1, 3.7], "bonds_at_the_saddle": "C–O 2.02 Å", "log10_prefactor": 13.0}, {"step": "COH* → CO* + H*", "times": "14", "rev-vdW-DF2": [-0.74, 1.0, 3.8, 5.4, 6.5], "r²SCAN+rVV10": [-0.82, 1.03, 3.5, 5.1, 6.2], "optB88-vdW": [-0.79, 1.05, 3.3, 4.9, 6.1], "RPBE": [-0.88, 1.12, 2.5, 4.3, 5.5], "bonds_at_the_saddle": "O–H 1.31 Å", "log10_prefactor": 14.2}, {"step": "CHC* + H* → C2H2*", "times": "4", "rev-vdW-DF2": [0.07, 0.75, 5.4, 6.8, 7.8], "r²SCAN+rVV10": [0.15, 0.8, 4.9, 6.4, 7.5], "optB88-vdW": [0.02, 0.75, 5.4, 6.9, 7.8], "RPBE": [0.01, 0.74, 5.5, 6.9, 7.9], "bonds_at_the_saddle": "C–H 1.59 Å", "log10_prefactor": 13.4}, {"step": "C2H2* → 2 CH*", "times": "4", "rev-vdW-DF2": [-0.42, 0.8, 4.8, 6.2, 7.2], "r²SCAN+rVV10": [-0.53, 0.82, 4.5, 6.0, 7.0], "optB88-vdW": [-0.45, 0.78, 5.0, 6.3, 7.3], "RPBE": [-0.38, 0.79, 4.9, 6.3, 7.3], "bonds_at_the_saddle": "C–C 2.09 Å", "log10_prefactor": 13.2}, {"step": "CH* → C* + H*", "times": "8", "rev-vdW-DF2": [0.05, 0.84, 5.2, 6.6, 7.6], "r²SCAN+rVV10": [-0.04, 0.82, 5.4, 6.8, 7.8], "optB88-vdW": [0.11, 0.9, 4.6, 6.1, 7.2], "RPBE": [0.12, 0.9, 4.7, 6.2, 7.2], "bonds_at_the_saddle": "C–H 1.62 Å", "log10_prefactor": 14.1}, {"step": "2 H* → H2*", "times": "17", "rev-vdW-DF2": [0.71, 0.75, 5.9, 7.5, 8.5], "r²SCAN+rVV10": [0.77, 0.79, 5.4, 7.0, 8.2], "optB88-vdW": [0.67, 0.72, 6.4, 7.9, 8.9], "RPBE": [0.66, 0.7, 6.5, 7.9, 9.0], "bonds_at_the_saddle": "H–H 1.18 Å", "log10_prefactor": 14.1}, {"step": "H2* → H2(g)", "times": "17", "values": "as above"}]}]}, "competing_reactions": {"fastest_steps_of_each_reactant_and_ligand": {"Ru(EtCp)2*": [{"step": "Ru(EtCp)2* → Ru(cyclo[C(CHCH3)CHCHCHCH])(EtCp)* + H*", "values": "as above"}, {"step": "Ru(EtCp)2* → Ru(EtCp)2(g)", "rev-vdW-DF2": [1.45, 1.45, 2.1, 4.8, 6.7], "r²SCAN+rVV10": [1.83, 1.83, -1.9, 1.5, 3.8], "optB88-vdW": [1.45, 1.45, 2.1, 4.8, 6.6], "RPBE": [-0.58, 0.0, 13.0, 13.1, 13.1], "log10_prefactor": 17.6}, {"step": "Ru(EtCp)2* → Ru(EtCp)* + (EtCp)*", "rev-vdW-DF2": [-2.26, 1.25, 0.6, 2.7, 4.2], "r²SCAN+rVV10": [-2.43, 1.25, 0.6, 2.8, 4.3], "optB88-vdW": [-2.22, 1.31, 0.0, 2.2, 3.8], "RPBE": [-1.53, 1.61, -3.2, -0.4, 1.6], "bonds_at_the_saddle": "Ru–C 2.23 Å", "log10_prefactor": 13.7}], "HCOOH*": [{"step": "HCOOH* → HCOO* + H*", "rev-vdW-DF2": [-1.07, 0.31, 11.7, 12.0, 12.2], "r²SCAN+rVV10": [-1.23, 0.32, 11.6, 11.9, 12.1], "optB88-vdW": [-1.06, 0.33, 11.6, 11.9, 12.1], "RPBE": [-0.86, 0.39, 10.9, 11.4, 11.7], "bonds_at_the_saddle": "O–H 1.45 Å", "log10_prefactor": 14.7}, {"step": "HCOOH* → COOH* + H*", "values": "as above"}, {"step": "HCOOH* → HCO* + OH*", "rev-vdW-DF2": [-0.51, 0.26, 9.7, 10.1, 10.4], "r²SCAN+rVV10": [-0.65, 0.23, 10.1, 10.4, 10.7], "optB88-vdW": [-0.46, 0.25, 9.8, 10.2, 10.5], "RPBE": [-0.05, 0.57, 6.5, 7.4, 8.1], "bonds_at_the_saddle": "C–O 1.95 Å", "log10_prefactor": 12.4}, {"step": "HCOOH* → HCOOH(g)", "rev-vdW-DF2": [0.84, 0.84, 8.0, 9.4, 10.4], "r²SCAN+rVV10": [1.02, 1.02, 6.1, 7.8, 9.0], "optB88-vdW": [0.86, 0.86, 7.7, 9.2, 10.2], "RPBE": [0.19, 0.19, 13.0, 13.1, 13.1], "log10_prefactor": 16.8}], "(EtCp)*": [{"step": "(EtCp)* → cyclo[C(CHCH3)CHCHCHCH]* + H*", "rev-vdW-DF2": [-0.63, 0.17, 12.1, 12.3, 12.4], "r²SCAN+rVV10": [-0.68, 0.17, 12.1, 12.2, 12.4], "optB88-vdW": [-0.57, 0.24, 11.4, 11.7, 11.9], "RPBE": [-0.48, 0.24, 11.3, 11.6, 11.8], "bonds_at_the_saddle": "C–H 1.46 Å", "log10_prefactor": 13.7}]}, "the_precursor_alone": {"about": "One dose and purge of the precursor on the clean face at 400 °C, in rev-vdW-DF2's simulation.", "gases_given_off_less_taken_up_per_nm2": {"H2(g)": 7.3, "Ru(EtCp)2(g)": -1.3}, "left_on_each_nm2": {"CCHCHC*": 2.7, "CCHCHC(C)CHC*": 0.63, "CCHC*": 0.59, "CCHCHCCHC*": 0.1}, "one_of_its_routes": "Ru(EtCp)2(g) → Ru(s) + 2 CCHCHC(C)CHC* + 6 H2(g)", "steps": [{"step": "Ru(EtCp)2(g) → Ru(EtCp)2*", "values": "as above"}, {"step": "Ru(EtCp)2* → Ru(cyclo[C(CHCH3)CHCHCHCH])(EtCp)* + H*", "values": "as above"}, {"step": "Ru(cyclo[C(CHCH3)CHCHCHCH])(EtCp)* → Ru(EtCp)* + cyclo[C(CHCH3)CHCHCHCH]*", "values": "as above"}, {"step": "Ru(EtCp)* → Ru(cyclo[C(CHCH3)CHCHCHCH])* + H*", "values": "as above"}, {"step": "Ru(cyclo[C(CHCH3)CHCHCHCH])* → Ru* + cyclo[C(CHCH3)CHCHCHCH]*", "values": "as above"}, {"step": "cyclo[C(CHCH3)CHCHCHCH]* → cyclo[C(CHCH2)CHCHCHCH]* + H*", "times": "2", "values": "as above"}, {"step": "cyclo[C(CHCH2)CHCHCHCH]* → cyclo[C(CHCH)CHCHCHCH]* + H*", "times": "2", "values": "as above"}, {"step": "cyclo[C(CHCH)CHCHCHCH]* → cyclo[C(CHC)CHCHCHCH]* + H*", "times": "2", "values": "as above"}, {"step": "cyclo[C(CHC)CHCHCHCH]* → CHCHCHC(CH)CHC*", "times": "2", "values": "as above"}, {"step": "CHCHCHC(CH)CHC* → CCHCHC(CH)CHC* + H*", "times": "2", "values": "as above"}, {"step": "CCHCHC(CH)CHC* → CCHCHC(C)CHC* + H*", "times": "2", "values": "as above"}, {"step": "2 H* → H2*, with no saddle by assumption", "times": "6", "values": "as above"}, {"step": "H2* → H2(g)", "times": "6", "values": "as above"}, {"step": "Ru* → Ru(s)", "values": "as above"}]}, "by_thermodynamics": {"about": "Each reactant's most favourable overall reaction by itself or with the film, whatever its rate, among the calculated solids and this network's gases, by rev-vdW-DF2's free energy at 300 °C.", "Ru(EtCp)2": {"reaction": "Ru(EtCp)2(g) → Ru(s) + 19/2 C(s) + 9/2 CH4(g)", "electronic energy, and free energy at 200, 300 and 400 °C with each gas at 1 bar, in eV": {"rev-vdW-DF2": [-4.77, -7.06, -7.48, -7.89], "r²SCAN+rVV10": [-4.83, -7.13, -7.55, -7.95], "optB88-vdW": [-4.96, -7.26, -7.68, -8.08], "RPBE": [-3.83, -6.12, -6.54, -6.95]}, "agreement": "The functionals agree on the sign at 300 °C, where they differ by up to 1.14 eV, or 16% of its mean size."}, "HCOOH": {"reaction": "HCOOH(g) → 3/4 CO2(g) + 1/4 CH4(g) + 1/2 H2O(g)", "electronic energy, and free energy at 200, 300 and 400 °C with each gas at 1 bar, in eV": {"rev-vdW-DF2": [-0.48, -0.78, -0.84, -0.9], "r²SCAN+rVV10": [-0.51, -0.81, -0.87, -0.93], "optB88-vdW": [-0.5, -0.8, -0.86, -0.92], "RPBE": [-0.62, -0.92, -0.98, -1.04]}, "agreement": "The functionals agree on the sign at 300 °C, where they differ by up to 0.14 eV, or 16% of its mean size."}}, "decomposition_in_the_gas": {"method": "Single points in Gaussian bases in our DFT code, on PBE0-D3(BJ) structures, for the single steps that a search with the learned potential OrbMol-v2 found likeliest. Saddles have transition-state theory's rates, and bonds that break without one a ceiling, from rejoining at every collision. The rates are for 10 Pa of the vapour in 100 Pa of N2, and are forward ones alone, so less is lost where the products rejoin. Surfaces, chains and routes of several steps aren't counted, and can be far faster. Against 5 measured rates of silanes' and aluminium alkyls' eliminations at high pressure, the rates were off by a mean factor of 18.1 in ωB97M-V, 19.8 in PBE0-D3(BJ) and 86.0 in r²SCAN-D4. As free-energy barriers, in ωB97M-V, 8 differences between them of over 0.2 eV (0.68 on average) were 29% off, and 100% had the right sign. So ωB97M-V missed our pass mark (tenfold, with differences under 50% off and 85% right in sign). No transition metal's rate was checked, nor the slowing at low pressure. These rates aren't in the simulation.", "Ru(EtCp)2": {"fastest_at_400_°C": "Ru(EtCp)2 → Ru(cyclo[C(CH2)CHCHCHCH])(EtCp) + CH3", "log10 of a ceiling on the calculated channels' forward rate per second at 200, 300 and 400 °C": {"ωB97M-V": [-18.3, -11.7, -7.0], "PBE0-D3(BJ)": [-16.8, -10.4, -5.9], "r²SCAN-D4": [-13.3, -7.5, -3.5], "ωB97M(2)": [-18.6, -11.9, -7.2], "CCSD(T)": [-17.8, -11.2, -6.6]}}, "HCOOH": {"fastest_at_400_°C": "HCOOH → H2O + CO", "log10 of the calculated channels' forward rate per second at 200, 300 and 400 °C": {"ωB97M-V": [-18.4, -13.1, -9.4], "PBE0-D3(BJ)": [-18.0, -12.8, -9.1], "r²SCAN-D4": [-16.7, -11.7, -8.2], "ωB97M(2)": [-18.3, -13.0, -9.3], "CCSD(T)": [-18.4, -13.1, -9.3]}}}}, "simulated_growth": {"about": "Simulated every 25 °C. Growth is the metal's atoms a nm² in the last cycle, and counts from 0.15. It's unlimited, as in chemical vapour deposition, if it's over 30 or if a dose of the precursor by itself still deposits over a quarter as much after 200 to 1,900 s of it, on the shared steps, which lack any traps or routes that this cycle's add. That deposit may then still be changing, by tenfold or more. What one reactant deposits otherwise is named at about that share, and etching is a net loss of the metal. Such rates assume an endless supply of gas. Self-limited growth needn't be saturated, since the cycle may clear the residues that stop a reactant by itself. A window is where growth is self-limited, the metal's share of the deposit is within 9 at.% of the film's, the precursor doesn't go on depositing with its residues, and no foreign solid is named. One is named only if it's favoured at the end of every dose (in unlimited growth, of the precursor's), among the elements and the incomplete set of compounds, nearly all binary, that were calculated. The face also has to hold over one atom a nm² of each of its foreign elements, even if only in whole ligands, so a solid may be favoured within a window too. Of several, the one that gains most for each of its atoms is named, though another may be more stable. Wherever growth passed those tests as self-limited, up to five cycles were also run with the precursor's dose 100 times as long, and likewise with that of any co-reactant with Al or Zn. The precursor's part of a deposit is its metal, and that co-reactant's is all the rest. Unless that part was then under 4.5 atoms a nm², or under 7.5 times the usual growth, whole runs followed with the dose 10 and 100 times as long, and one that swings gives its mean. A rise from one length to the next is steep if each usual dose's length adds over 0.15 atoms a nm², and over a quarter of the usual growth. Growth doesn't count as self-limited where that part passes 45 atoms a nm² (80 for the precursor on a metal, with a co-reactant of Si or B, or with one of Al or Zn where the precursor alone deposits under 0.15) with or after a steep rise, even if it then levels off. Where the hundredfold dose gave under 45, but over 13.5 and over 22.5 times the usual growth, a dose 1,000 times as long was run too, which counts only if its own rise is steep. All those runs start from the clean face, which a longer dose can poison sooner, so a rise can be missed. The amounts are given up to 400 °C, and not for the further runs. All four functionals put every checked deposition from a halide, a carbonyl or RuO4 too far uphill, by about half of its enthalpy's mean size, so a lack of growth, or etching, may be false even where they agree.", "doubt": "The precursor's carbon has no sink in the model's main runs, so any that stays shuts the face, and limits the growth by assumption. A lack of deposition by the precursor alone, or a window's upper end, is therefore no sign that it's stable. In the other limit, if its carbon can also become graphite with no barrier, which may be too easy, the precursor alone first goes on depositing at 250 °C in rev-vdW-DF2. Only bare C atoms and chains become graphite, so any other fragments can jam the face, and delay that by over 100 K. Whether rev-vdW-DF2 has a window rests on which adsorbates are assumed to crowd each other.", "rev-vdW-DF2": {"outcomes": {"50 to 325 °C": "no growth of Ru, with solid C favoured", "350 to 375 °C": "self-limited growth, with solid C favoured", "400 to 650 °C": "self-limited growth"}, "°C": [100, 150, 200, 250, 300, 350, 400], "Ru in a cycle": [0, 0, 0, 0, 0.02, 0.16, 1.3], "Ru from the precursor alone, with no sink for its carbon": [0, 0, 0, 0, 0, 0, 0], "Ru from the precursor alone, if its residues can form solids, and its carbon graphite, with no barrier": [0, 0, 0, 1.8, 3.1, 43, 700], "C left in broken ligands by its first dose": [18, 18, 18, 18, 18, 18, 18], "at_325_°C_where_the_cycles_give_no_growth": {"left_on_each_nm2": {"O*": 8.0, "CCHCHC*": 3.6, "C*": 0.39, "CCHC*": 0.19}, "most_limiting_step": "CO* → CO(g), in the dose and purge of HCOOH. Its barrier on the bare face is 2.03 eV. Made ten times faster both ways, it raises the growth a few cycles later from 0.11 to 0.2, the most of 33 tried that pile up no residue. Over the last 20 of 200 more cycles the mean growth is 0.2 with that haste, and 0.11 without."}}, "r²SCAN+rVV10": {"outcomes": {"50 to 350 °C": "no growth of Ru, with solid C favoured", "375 to 400 °C": "self-limited growth, with solid C favoured", "425 to 650 °C": "self-limited growth"}, "°C": [100, 150, 200, 250, 300, 350, 400], "Ru in a cycle": [0, 0, 0, 0, 0, 0.12, 0.66], "Ru from the precursor alone, with no sink for its carbon": [0, 0, 0, 0, 0, 0, 0], "Ru from the precursor alone, if its residues can form solids, and its carbon graphite, with no barrier": [0, 0, 0, 1.6, 1.9, 4.8, 87], "C left in broken ligands by its first dose": [20, 19, 19, 19, 18, 18, 18], "at_350_°C_where_the_cycles_give_no_growth": {"left_on_each_nm2": {"O*": 11, "CCHCHC*": 3.6, "C*": 0.46, "CCHC*": 0.26}, "most_limiting_step": "C* + O* → CO*, in the dose and purge of HCOOH. Its barrier on the bare face is 2.51 eV. Made ten times faster both ways, it raises the growth a few cycles later from 0.12 to 0.23, the most of 33 tried that pile up no residue. Over the last 20 of 200 more cycles the mean growth is 0.23 with that haste, and 0.12 without."}}, "optB88-vdW": {"outcomes": {"50 to 325 °C": "no growth of Ru, with solid C favoured", "350 to 375 °C": "self-limited growth, with solid C favoured", "400 to 650 °C": "self-limited growth"}, "°C": [100, 150, 200, 250, 300, 350, 400], "Ru in a cycle": [0, 0, 0, 0, 0.031, 0.22, 1.1], "Ru from the precursor alone, with no sink for its carbon": [0, 0, 0, 0, 0, 0, 0], "Ru from the precursor alone, if its residues can form solids, and its carbon graphite, with no barrier": [0, 0, 0, 1.9, 3.5, 43, 640], "C left in broken ligands by its first dose": [18, 18, 18, 18, 17, 17, 15], "at_325_°C_where_the_cycles_give_no_growth": {"left_on_each_nm2": {"O*": 7.9, "CCHCHC*": 3.5, "C*": 0.39, "CCHC*": 0.14}, "most_limiting_step": "CO* → CO(g), in the dose and purge of HCOOH. Its barrier on the bare face is 1.99 eV. Made ten times faster both ways, it raises the growth a few cycles later from 0.083 to 0.27, the most of 34 tried that pile up no residue. Over the last 20 of 200 more cycles the mean growth is 0.27 with that haste, and 0.083 without."}}, "RPBE": {"outcomes": {"50 to 650 °C": "no growth of Ru"}, "°C": [100, 150, 200, 250, 300, 350, 400], "Ru in a cycle": [0, 0, 0, 0, 0, 0, 0], "Ru from the precursor alone, with no sink for its carbon": [0, 0, 0, 0, 0, 0, 0], "Ru from the precursor alone, if its residues can form solids, and its carbon graphite, with no barrier": [0, 0, 0, 0, 0, 0, 0], "C left in broken ligands by its first dose": [0, 0, 0, 0, 0, 0, 0], "at_400_°C_where_the_cycles_give_no_growth": {"left_on_each_nm2": {"O*": 6.8}}}, "rev-vdW-DF2, if every adsorbate crowds every other": {"50 to 350 °C": "no growth of Ru, with solid C favoured", "375 to 400 °C": "no growth of Ru", "425 °C": "self-limited growth, with solid C favoured", "450 to 650 °C": "no growth of Ru"}}, "one_simulated_cycle": {"about": "Cycle 3 of rev-vdW-DF2's simulation at 400 °C, on each nm². Only the largest amounts are given.", "doses": [{"dose": "Ru(EtCp)2", "gases_given_off_less_taken_up": {"H2(g)": 7.3, "Ru(EtCp)2(g)": -1.3, "CO(g)": 0.016}, "left_after_its_purge": {"O*": 3.5, "CCHCHC*": 2.7, "CCHCHC(C)CHC*": 0.62, "CCHC*": 0.59, "CCHCHCCHC*": 0.1}}, {"dose": "HCOOH", "gases_given_off_less_taken_up": {"HCOOH(g)": -4400000, "H2(g)": 4200000, "CO2(g)": 4200000, "CO(g)": 190000, "H2O(g)": 190000}, "left_after_its_purge": {"O*": 3.5}}]}, "simulated_window_up_to_400_°C": {"rev-vdW-DF2": "400 °C", "r²SCAN+rVV10": "none", "optB88-vdW": "400 °C", "RPBE": "none", "agreement": "The functionals disagree on whether there is one.", "rev-vdW-DF2, if every adsorbate crowds every other": "none", "what the precursor's own deposition leaves of each window if its carbon can also become graphite with no barrier": {"rev-vdW-DF2": "none", "optB88-vdW": "none"}, "caveat": "Within rev-vdW-DF2's window, a long dose of the precursor by itself favours solid C. It might go on decomposing on that solid, which the model can't show, so a real window may end far lower.", "solids_within_a_cycle": "At 400 °C rev-vdW-DF2 favours solid C after Ru(EtCp)2, by 0.67 eV an atom. The model keeps such atoms on top, for another dose to remove, so a real film may be less pure, or that solid.", "self-limited growth, without the window's other conditions": {"rev-vdW-DF2": "350 to 400 °C", "r²SCAN+rVV10": "375 to 400 °C", "optB88-vdW": "350 to 400 °C", "RPBE": "none"}}}